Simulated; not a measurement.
{"series": "on bare anatase TiO₂(101): a precursor of Si dissociates at its bond to Cl", "what_changes": "the rest of the precursor", "about": "These values are gathered from the members' own records, and the series may have further members that aren't given here. A pair of members is compared in the methods that have both. The methods disagree on it if two put it in opposite orders, each by more than any stated margin, and it's otherwise too close to tell if one is within that margin. Signs are counted likewise. A percentage is null where the mean size is within the margin. Agreement between methods doesn't show that they're right.", "quantities": [{"quantity": "the barrier from the lowest earlier minimum on the surface to the saddle, in eV", "methods_and_checks": ["Plane-wave PAW DFT on slabs in VASP 6.6.1, with no zero-point terms. A learned potential proposed the structures, r²SCAN+rVV10 converged them, and any other method is a single point on those. This sort of step missed our check against measurements. Against 2 measured activation energies of water's and methanol's sticking on Si(001), with zero-point terms added, r²SCAN+rVV10 was off by 0.45 eV on average (123% of their mean size), and too low in each. On the same structures the error was 0.27 eV (74%) in HSE06-D3(BJ), 0.33 eV (92%) in rev-vdW-DF2, 0.15 eV (40%) in RPBE. An apparent activation energy of sticking is only a rough measure of the saddle's energy from the gas. No precursor was checked. These checks, and any counts of repeated searches, are from calculations in our DFT code, another code. On our DFT code's structures for 81 cases, VASP's barriers and energies differed from that code's by a mean 0.016 eV in r²SCAN+rVV10 (1.4% of their mean size), by 0.009 eV or less in HSE06-D3(BJ) and RPBE (under 1%), and by 0.031 eV in rev-vdW-DF2 (3%). In the 38 quickest of 64 cases that were repeated whole, r²SCAN+rVV10's values differed by a median 0.013 eV (1%). But three of those searches ended with another path or site, and had values up to fourfold, or 1.5 eV, apart. RPBE has no dispersion term, so can put a state that dispersion binds, as it does a large adsorbed molecule, far too high. The methods' agreement is therefore also counted without it."], "members": [{"member": "SiCl₄", "note": "Its own record lists a doubt.", "r²SCAN+rVV10": 0.29, "HSE06-D3(BJ)": 0.25, "rev-vdW-DF2": 0.26, "RPBE": 0.45}, {"member": "SiH₂Cl₂", "note": "Its own record lists a doubt.", "r²SCAN+rVV10": 0.32, "HSE06-D3(BJ)": 0.26, "rev-vdW-DF2": 0.28, "RPBE": 0.23}], "agreement": {"margin": 0.03, "all methods but RPBE": {"on_each_member's_sign": {"agree": 2, "disagree": 0}, "on_each_pair's_order": {"agree": 0, "disagree": 0, "too_close_to_tell": 1}}, "all methods": {"on_each_member's_sign": {"agree": 2, "disagree": 0}, "on_each_pair's_order": {"agree": 0, "disagree": 0, "too_close_to_tell": 1}}, "HSE06-D3(BJ) against r²SCAN+rVV10": {"on_each_member's_sign": {"agree": 2, "disagree": 0}, "on_each_pair's_order": {"agree": 0, "disagree": 0, "too_close_to_tell": 1}, "mean_difference": -0.05, "mean_absolute_difference_as_percent_of_the_mean_size": 16.4, "mean_absolute_difference_in_changes_between_members_as_percent_of_their_mean_size": 66.7}, "rev-vdW-DF2 against r²SCAN+rVV10": {"on_each_member's_sign": {"agree": 2, "disagree": 0}, "on_each_pair's_order": {"agree": 0, "disagree": 0, "too_close_to_tell": 1}, "mean_difference": -0.035, "mean_absolute_difference_as_percent_of_the_mean_size": 11.5, "mean_absolute_difference_in_changes_between_members_as_percent_of_their_mean_size": 33.3}, "RPBE against r²SCAN+rVV10": {"on_each_member's_sign": {"agree": 2, "disagree": 0}, "on_each_pair's_order": {"agree": 0, "disagree": 0, "too_close_to_tell": 1}, "mean_difference": 0.035, "mean_absolute_difference_as_percent_of_the_mean_size": 41.0, "mean_absolute_difference_in_changes_between_members_as_percent_of_their_mean_size": 833.3}}}, {"quantity": "the largest rise on the whole way from the reactants to the products, any desorption included, in eV", "methods_and_checks": ["Plane-wave PAW DFT on slabs in VASP 6.6.1, with no zero-point terms. A learned potential proposed the structures, r²SCAN+rVV10 converged them, and any other method is a single point on those. This sort of step missed our check against measurements. Against 2 measured activation energies of water's and methanol's sticking on Si(001), with zero-point terms added, r²SCAN+rVV10 was off by 0.45 eV on average (123% of their mean size), and too low in each. On the same structures the error was 0.27 eV (74%) in HSE06-D3(BJ), 0.33 eV (92%) in rev-vdW-DF2, 0.15 eV (40%) in RPBE. An apparent activation energy of sticking is only a rough measure of the saddle's energy from the gas. No precursor was checked. These checks, and any counts of repeated searches, are from calculations in our DFT code, another code. On our DFT code's structures for 81 cases, VASP's barriers and energies differed from that code's by a mean 0.016 eV in r²SCAN+rVV10 (1.4% of their mean size), by 0.009 eV or less in HSE06-D3(BJ) and RPBE (under 1%), and by 0.031 eV in rev-vdW-DF2 (3%). In the 38 quickest of 64 cases that were repeated whole, r²SCAN+rVV10's values differed by a median 0.013 eV (1%). But three of those searches ended with another path or site, and had values up to fourfold, or 1.5 eV, apart. RPBE has no dispersion term, so can put a state that dispersion binds, as it does a large adsorbed molecule, far too high. The methods' agreement is therefore also counted without it."], "members": [{"member": "SiCl₄", "note": "Its own record lists a doubt.", "r²SCAN+rVV10": 0.29, "HSE06-D3(BJ)": 0.25, "rev-vdW-DF2": 0.26, "RPBE": 0.82}, {"member": "SiH₂Cl₂", "note": "Its own record lists a doubt.", "r²SCAN+rVV10": 0.32, "HSE06-D3(BJ)": 0.26, "rev-vdW-DF2": 0.28, "RPBE": 0.52}], "agreement": {"margin": 0.03, "all methods but RPBE": {"on_each_member's_sign": {"agree": 2, "disagree": 0}, "on_each_pair's_order": {"agree": 0, "disagree": 0, "too_close_to_tell": 1}}, "all methods": {"on_each_member's_sign": {"agree": 2, "disagree": 0}, "on_each_pair's_order": {"agree": 0, "disagree": 0, "too_close_to_tell": 1}}, "HSE06-D3(BJ) against r²SCAN+rVV10": {"on_each_member's_sign": {"agree": 2, "disagree": 0}, "on_each_pair's_order": {"agree": 0, "disagree": 0, "too_close_to_tell": 1}, "mean_difference": -0.05, "mean_absolute_difference_as_percent_of_the_mean_size": 16.4, "mean_absolute_difference_in_changes_between_members_as_percent_of_their_mean_size": 66.7}, "rev-vdW-DF2 against r²SCAN+rVV10": {"on_each_member's_sign": {"agree": 2, "disagree": 0}, "on_each_pair's_order": {"agree": 0, "disagree": 0, "too_close_to_tell": 1}, "mean_difference": -0.035, "mean_absolute_difference_as_percent_of_the_mean_size": 11.5, "mean_absolute_difference_in_changes_between_members_as_percent_of_their_mean_size": 33.3}, "RPBE against r²SCAN+rVV10": {"on_each_member's_sign": {"agree": 2, "disagree": 0}, "on_each_pair's_order": {"agree": 0, "disagree": 0, "too_close_to_tell": 1}, "mean_difference": 0.365, "mean_absolute_difference_as_percent_of_the_mean_size": 119.7, "mean_absolute_difference_in_changes_between_members_as_percent_of_their_mean_size": 1100.0}}}, {"quantity": "the saddle's energy from the gas, in eV", "methods_and_checks": ["Plane-wave PAW DFT on slabs in VASP 6.6.1, with no zero-point terms. A learned potential proposed the structures, r²SCAN+rVV10 converged them, and any other method is a single point on those. This sort of step missed our check against measurements. Against 2 measured activation energies of water's and methanol's sticking on Si(001), with zero-point terms added, r²SCAN+rVV10 was off by 0.45 eV on average (123% of their mean size), and too low in each. On the same structures the error was 0.27 eV (74%) in HSE06-D3(BJ), 0.33 eV (92%) in rev-vdW-DF2, 0.15 eV (40%) in RPBE. An apparent activation energy of sticking is only a rough measure of the saddle's energy from the gas. No precursor was checked. These checks, and any counts of repeated searches, are from calculations in our DFT code, another code. On our DFT code's structures for 81 cases, VASP's barriers and energies differed from that code's by a mean 0.016 eV in r²SCAN+rVV10 (1.4% of their mean size), by 0.009 eV or less in HSE06-D3(BJ) and RPBE (under 1%), and by 0.031 eV in rev-vdW-DF2 (3%). In the 38 quickest of 64 cases that were repeated whole, r²SCAN+rVV10's values differed by a median 0.013 eV (1%). But three of those searches ended with another path or site, and had values up to fourfold, or 1.5 eV, apart. RPBE has no dispersion term, so can put a state that dispersion binds, as it does a large adsorbed molecule, far too high. The methods' agreement is therefore also counted without it."], "members": [{"member": "SiCl₄", "note": "Its own record lists a doubt.", "r²SCAN+rVV10": -0.38, "HSE06-D3(BJ)": -0.58, "rev-vdW-DF2": -0.29, "RPBE": 0.82}, {"member": "SiH₂Cl₂", "note": "Its own record lists a doubt.", "r²SCAN+rVV10": -0.43, "HSE06-D3(BJ)": -0.59, "rev-vdW-DF2": -0.35, "RPBE": 0.52}], "agreement": {"margin": 0.03, "all methods but RPBE": {"on_each_member's_sign": {"agree": 2, "disagree": 0}, "on_each_pair's_order": {"agree": 0, "disagree": 0, "too_close_to_tell": 1}}, "all methods": {"on_each_member's_sign": {"agree": 0, "disagree": 2}, "on_each_pair's_order": {"agree": 0, "disagree": 0, "too_close_to_tell": 1}}, "HSE06-D3(BJ) against r²SCAN+rVV10": {"on_each_member's_sign": {"agree": 2, "disagree": 0}, "on_each_pair's_order": {"agree": 0, "disagree": 0, "too_close_to_tell": 1}, "mean_difference": -0.18, "mean_absolute_difference_as_percent_of_the_mean_size": 44.4, "mean_absolute_difference_in_changes_between_members_as_percent_of_their_mean_size": 80.0}, "rev-vdW-DF2 against r²SCAN+rVV10": {"on_each_member's_sign": {"agree": 2, "disagree": 0}, "on_each_pair's_order": {"agree": 1, "disagree": 0}, "mean_difference": 0.085, "mean_absolute_difference_as_percent_of_the_mean_size": 21.0, "mean_absolute_difference_in_changes_between_members_as_percent_of_their_mean_size": 20.0}, "RPBE against r²SCAN+rVV10": {"on_each_member's_sign": {"agree": 0, "disagree": 2}, "on_each_pair's_order": {"agree": 1, "disagree": 0}, "mean_difference": 1.07, "mean_absolute_difference_as_percent_of_the_mean_size": 265.4, "mean_absolute_difference_in_changes_between_members_as_percent_of_their_mean_size": 500.0}}}, {"quantity": "the adsorption energy, in eV", "methods_and_checks": ["Plane-wave PAW DFT on slabs in VASP 6.6.1, with no zero-point terms. A learned potential proposed the structures, r²SCAN+rVV10 converged them, and any other method is a single point on those. This sort of step missed our check against measurements. Against 2 measured activation energies of water's and methanol's sticking on Si(001), with zero-point terms added, r²SCAN+rVV10 was off by 0.45 eV on average (123% of their mean size), and too low in each. On the same structures the error was 0.27 eV (74%) in HSE06-D3(BJ), 0.33 eV (92%) in rev-vdW-DF2, 0.15 eV (40%) in RPBE. An apparent activation energy of sticking is only a rough measure of the saddle's energy from the gas. No precursor was checked. These checks, and any counts of repeated searches, are from calculations in our DFT code, another code. On our DFT code's structures for 81 cases, VASP's barriers and energies differed from that code's by a mean 0.016 eV in r²SCAN+rVV10 (1.4% of their mean size), by 0.009 eV or less in HSE06-D3(BJ) and RPBE (under 1%), and by 0.031 eV in rev-vdW-DF2 (3%). In the 38 quickest of 64 cases that were repeated whole, r²SCAN+rVV10's values differed by a median 0.013 eV (1%). But three of those searches ended with another path or site, and had values up to fourfold, or 1.5 eV, apart. RPBE has no dispersion term, so can put a state that dispersion binds, as it does a large adsorbed molecule, far too high. The methods' agreement is therefore also counted without it."], "members": [{"member": "SiCl₄", "note": "Its own record lists a doubt.", "r²SCAN+rVV10": -0.67, "HSE06-D3(BJ)": -0.83, "rev-vdW-DF2": -0.55, "RPBE": 0.37}, {"member": "SiH₂Cl₂", "note": "Its own record lists a doubt.", "r²SCAN+rVV10": -0.75, "HSE06-D3(BJ)": -0.85, "rev-vdW-DF2": -0.63, "RPBE": 0.29}], "agreement": {"margin": 0.03, "all methods but RPBE": {"on_each_member's_sign": {"agree": 2, "disagree": 0}, "on_each_pair's_order": {"agree": 0, "disagree": 0, "too_close_to_tell": 1}}, "all methods": {"on_each_member's_sign": {"agree": 0, "disagree": 2}, "on_each_pair's_order": {"agree": 0, "disagree": 0, "too_close_to_tell": 1}}, "HSE06-D3(BJ) against r²SCAN+rVV10": {"on_each_member's_sign": {"agree": 2, "disagree": 0}, "on_each_pair's_order": {"agree": 0, "disagree": 0, "too_close_to_tell": 1}, "mean_difference": -0.13, "mean_absolute_difference_as_percent_of_the_mean_size": 18.3, "mean_absolute_difference_in_changes_between_members_as_percent_of_their_mean_size": 75.0}, "rev-vdW-DF2 against r²SCAN+rVV10": {"on_each_member's_sign": {"agree": 2, "disagree": 0}, "on_each_pair's_order": {"agree": 1, "disagree": 0}, "mean_difference": 0.12, "mean_absolute_difference_as_percent_of_the_mean_size": 16.9, "mean_absolute_difference_in_changes_between_members_as_percent_of_their_mean_size": 0.0}, "RPBE against r²SCAN+rVV10": {"on_each_member's_sign": {"agree": 0, "disagree": 2}, "on_each_pair's_order": {"agree": 1, "disagree": 0}, "mean_difference": 1.04, "mean_absolute_difference_as_percent_of_the_mean_size": 146.5, "mean_absolute_difference_in_changes_between_members_as_percent_of_their_mean_size": 0.0}}}, {"quantity": "the reaction energy, in eV", "methods_and_checks": ["Plane-wave PAW DFT on slabs in VASP 6.6.1, with no zero-point terms. A learned potential proposed the structures, r²SCAN+rVV10 converged them, and any other method is a single point on those. This sort of step missed our check against measurements. Against 2 measured activation energies of water's and methanol's sticking on Si(001), with zero-point terms added, r²SCAN+rVV10 was off by 0.45 eV on average (123% of their mean size), and too low in each. On the same structures the error was 0.27 eV (74%) in HSE06-D3(BJ), 0.33 eV (92%) in rev-vdW-DF2, 0.15 eV (40%) in RPBE. An apparent activation energy of sticking is only a rough measure of the saddle's energy from the gas. No precursor was checked. These checks, and any counts of repeated searches, are from calculations in our DFT code, another code. On our DFT code's structures for 81 cases, VASP's barriers and energies differed from that code's by a mean 0.016 eV in r²SCAN+rVV10 (1.4% of their mean size), by 0.009 eV or less in HSE06-D3(BJ) and RPBE (under 1%), and by 0.031 eV in rev-vdW-DF2 (3%). In the 38 quickest of 64 cases that were repeated whole, r²SCAN+rVV10's values differed by a median 0.013 eV (1%). But three of those searches ended with another path or site, and had values up to fourfold, or 1.5 eV, apart. RPBE has no dispersion term, so can put a state that dispersion binds, as it does a large adsorbed molecule, far too high. The methods' agreement is therefore also counted without it."], "members": [{"member": "SiCl₄", "note": "Its own record lists a doubt.", "r²SCAN+rVV10": -1.63, "HSE06-D3(BJ)": -1.78, "rev-vdW-DF2": -1.35, "RPBE": 0.11}, {"member": "SiH₂Cl₂", "note": "Its own record lists a doubt.", "r²SCAN+rVV10": -1.55, "HSE06-D3(BJ)": -1.69, "rev-vdW-DF2": -1.3, "RPBE": -0.08}], "agreement": {"margin": 0.03, "all methods but RPBE": {"on_each_member's_sign": {"agree": 2, "disagree": 0}, "on_each_pair's_order": {"agree": 1, "disagree": 0}}, "all methods": {"on_each_member's_sign": {"agree": 1, "disagree": 1}, "on_each_pair's_order": {"agree": 0, "disagree": 1}}, "HSE06-D3(BJ) against r²SCAN+rVV10": {"on_each_member's_sign": {"agree": 2, "disagree": 0}, "on_each_pair's_order": {"agree": 1, "disagree": 0}, "mean_difference": -0.145, "mean_absolute_difference_as_percent_of_the_mean_size": 9.1, "mean_absolute_difference_in_changes_between_members_as_percent_of_their_mean_size": 12.5}, "rev-vdW-DF2 against r²SCAN+rVV10": {"on_each_member's_sign": {"agree": 2, "disagree": 0}, "on_each_pair's_order": {"agree": 1, "disagree": 0}, "mean_difference": 0.265, "mean_absolute_difference_as_percent_of_the_mean_size": 16.7, "mean_absolute_difference_in_changes_between_members_as_percent_of_their_mean_size": 37.5}, "RPBE against r²SCAN+rVV10": {"on_each_member's_sign": {"agree": 1, "disagree": 1}, "on_each_pair's_order": {"agree": 0, "disagree": 1}, "mean_difference": 1.6, "mean_absolute_difference_as_percent_of_the_mean_size": 100.9, "mean_absolute_difference_in_changes_between_members_as_percent_of_their_mean_size": 337.5}}}]}